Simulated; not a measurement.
{"formula": "SrLaAgTe2S", "space_group": "Cmcm", "property": "refractive index and optical absorption", "method": {"name": "r²SCAN+rVV10 by independent particles, moved to HSE06's gap, without excitons, local fields, phonons or spin–orbit coupling", "program": "dft", "known_error": "In our tests on 54 crystals with direct gaps over 1.2 eV, it missed the refractive index measured below the gap by 3% on average, while Abbe numbers were about a quarter too high, and absorption near the edge was often only half the measured."}, "notes": ["If p, d or f levels of Te form a band edge, spin–orbit coupling mixes them, which can brighten a weak or forbidden transition, though not one that parity forbids, and can shrink the spread between polarisations. r²SCAN+rVV10 misplaces the f levels of La, so the transitions from or to them are unreliable.", "The onsets share the error of HSE06's gap. In our tests on 80 compounds of Cu or Ag, HSE06 missed the measured gap by 0.35 eV on average, and was usually too narrow.", "The remaining notes are on the crystal's structure and ground state.", "r²SCAN+rVV10 puts Cu's and Ag's filled d levels too high, so such a compound's gap is typically 0.6 to 1.1 eV too narrow, and can close.", "With spin–orbit coupling a gap in r²SCAN+rVV10 is usually too narrow, so it needn't be nearer the real one than the gap without."], "caution": "Some of these results are doubtful; see the notes after them.", "structure": {"cell": {"a": 4.44, "b": 14.531, "c": 10.882}, "sites": [["Ag", "4c", 0, 0.4805, 0.25], ["Sr", "4c", 0, 0.7257, 0.25], ["La", "4a", 0, 0, 0], ["Te", "8f", 0, 0.3483, 0.0644], ["S", "4c", 0, 0.0779, 0.25]], "relaxed_in": "r²SCAN+rVV10", "starting_structure": "a calculated one from the Open Quantum Materials Database"}, "values": {"refractive_index_at_long_wavelengths": 2.76, "electronic_permittivity": 7.61, "refractive_index_at_589_nm": 3.18, "refractive_index_at_589_nm_by_polarisation": {"along a": 3.21, "along b": 3.32, "along c": 3.02}, "birefringence_at_long_wavelengths": 0.122, "birefringence_at_589_nm": 0.3, "abbe_number": null, "onset_of_direct_absorption_at_1_per_μm_eV": 2.17, "onset_above_band_gap_eV": 0.63, "onset_of_direct_absorption_at_10_per_μm_eV": 2.87, "direct_absorption_at_589_nm_per_μm": 0.45, "efficiency_of_an_ideal_solar_cell_0.5_μm_thick_by_direct_absorption_percent": 13.3}, "ground_state": {"method": "r²SCAN+rVV10", "program": "dft", "energy_above_hull_meV_per_atom": 58, "magnetic_order": "none"}, "notes_on_the_results": {"notes": ["Every transition is moved up by 0.30 eV, which makes the least direct gap 1.94 eV, as in HSE06. The band gap in HSE06 is 1.54 eV, and without phonons nothing is absorbed between the two.", "The transition across r²SCAN+rVV10's least direct gap, at Γ, is weak: its Kane energy 2|p|²/m is 0.04 eV, as a mean over polarisations (0.00 along a, 0.00 along b and 0.11 along c). The first transition at that point whose mean Kane energy is 1 eV or more lies 0.25 eV higher.", "Some polarisation reaches 1 per μm at 2.16 eV, and at 2.42 eV all of them do, a spread of 0.26 eV. By axis, it is first reached at 2.16 eV along a, 2.18 eV along b and 2.42 eV along c.", "Up to 9 eV, the mean ε₂, smoothed by 0.1 eV, has peaks of 9.9 at 3.7 eV and 9.8 at 5.0 eV.", "Light of 589 nm lies above the direct gap, so the index there is the real part of a complex one, which we haven't tested and which can change fast with the wavelength. The mean index rises by 0.3120 from 656 to 486 nm, for an Abbe number of 7.0, which doesn't count, since the crystal absorbs at or near those wavelengths.", "Sunlight (AM1.5G) offers 27.7 mA/cm² above the band gap of 1.54 eV, of which a film 500 nm thick on a mirror, with no reflection at its front, absorbs 11.9 by direct transitions. With only the radiative loss of a perfect absorber with that gap, a film's efficiency would be 13.3%. With so indirect a gap a real film also absorbs with a phonon's help, as silicon does, and could be far more efficient.", "Spin–orbit coupling, which is left out, narrows the least direct gap by 0.18 eV, and may move the onsets by as much. The absorption at 589 nm could then be much stronger."]}, "run_times": {"this_property": ["HSE06 single point with band energies (12 atoms, 48 k-points, bands at 1 k-point): 26 s on 16 vCPUs (AMD EPYC).", "r²SCAN+rVV10 single point with independent-particle optics (12 atoms, 81 k-points, 175 bands, k·p interpolation between the k-points): 2.4 min on 4 vCPUs (AMD EPYC).", "r²SCAN+rVV10 single point with independent-particle optics (12 atoms, 81 k-points, 1 k-point for the optics, 57 empty bands): 49 s on 4 vCPUs (AMD EPYC).", "Together these used 20 vCPU-minutes."]}}